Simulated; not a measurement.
{"formula": "KHo2CuSe4", "space_group": "Cmcm", "property": "phonon spectrum", "method": {"name": "harmonic phonons by finite displacements in r²SCAN+rVV10", "program": "Our DFT code for the forces and phonopy 4.13 for the interpolation, with our own scripts for the force constants and sums", "known_error": "In our tests of r²SCAN on insulators without moments, the highest optical frequency at Γ, without any longitudinal shift, was typically 1.3% from the measured one (91 crystals) and the entropy at 298 K 1.2% (62), with nine in ten within about 6 and 4%, but one soft polar mode was 30% too low."}, "notes": ["The force constants are from frozen waves at 6 distinct wavevectors, on a superlattice that is at least 8 Å across.", "The LO–TO splitting is from Born charges and ε∞ found by perturbation theory in our DFT code with r²SCAN.", "The optical frequencies at Γ are without the shift of the longitudinal modes.", "On a superlattice under 10 Å across the displacements may be off by 5% or more, since it has few of the long waves on which they rest.", "The sums over the modes are given whether or not the crystal survives to each temperature, and leave out anharmonicity and thermal expansion.", "The sums also lack the part of the 4f electrons that are held in the core.", "An instability between the calculated wavevectors could be missed, as could a weak one to a uniform strain.", "The Debye temperature is that of a Debye spectrum with the same mean frequency, and can lie far from the usual one, which rests on the sound waves.", "The dispersion's lines are in the reciprocal axes of the conventional cell, and run from Γ up to the wave that doubles the primitive cell. A point with * is interpolated, which is least sure for the lowest branches, and can make a real mode imaginary. At ζ = 0 the longitudinal modes have their shift for that direction. On a superlattice under 10 Å across, a low mode with * can be off by half or more, as one was in our test of HfVGe.", "Wavevectors q are in the reciprocal axes of the conventional cell. After ≡ comes the shortest equivalent one.", "Our tests of these vibrations against measurement had no crystal with a partly filled 4f shell in the core.", "The remaining notes are on the crystal's structure and ground state.", "Ho is calculated as trivalent, with its 4f electrons held in the core, so their moment and levels are left out. Its PAW file is pslibrary's, regenerated with an added f projector that was set by agreement with VASP.", "r²SCAN+rVV10 puts Cu's and Ag's filled d levels too high, so such a compound's gap is typically 0.6 to 1.1 eV too narrow, and can close."], "structure": {"cell": {"a": 4.06, "b": 13.796, "c": 14.148}, "sites": [["K", "4c", 0, 0.1125, 0.25], ["Ho", "8f", 0, 0.3655, 0.0647], ["Cu", "4c", 0, 0.8399, 0.25], ["Se", "4a", 0, 0, 0], ["Se", "4c", 0, 0.4369, 0.25], ["Se", "8f", 0, 0.2664, 0.6122]], "relaxed_in": "r²SCAN+rVV10", "starting_structure": "a measured one from the Crystallography Open Database"}, "values": {"has_imaginary_modes": false, "highest_frequency_cm-1": 221, "optical_frequencies_at_gamma_cm-1": [25, 39, 52, 65, 68, 68, 68, 69, 71, 74, 76, 89, 100, 100, 101, 109, 109, 111, 116, 121, 123, 132, 134, 141, 141, 146, 151, 152, 154, 156, 163, 164, 166, 174, 174, 175, 183, 187, 190, 190, 195, 198, 201, 204, 215], "highest_longitudinal_frequency_at_gamma_cm-1": 221, "frequencies_at_zone_boundary_cm-1": {"q = (0, 0, 1/2)": [19, 19, 24, 24, 45, 45, 60, 60, 68, 68, 68, 68, 82, 82, 92, 92, 99, 99, 111, 111, 117, 117, 122, 122, 133, 133, 143, 143, 145, 145, 154, 154, 162, 162, 167, 167, 176, 176, 185, 185, 190, 190, 199, 199, 200, 200, 215, 215], "q = (1, 0, 1/2) ≡ (0, 1, 1/2)": [34, 34, 50, 50, 54, 54, 56, 56, 62, 62, 71, 71, 74, 74, 83, 83, 95, 95, 111, 111, 118, 118, 122, 122, 133, 133, 142, 142, 142, 142, 150, 150, 162, 162, 167, 167, 178, 178, 184, 184, 192, 192, 199, 199, 202, 202, 214, 214], "q = (1, 0, 0) ≡ (0, 1, 0)": [34, 42, 50, 52, 53, 53, 56, 60, 60, 63, 63, 64, 67, 76, 84, 91, 98, 103, 107, 107, 116, 122, 123, 123, 133, 134, 139, 140, 145, 146, 148, 151, 160, 164, 164, 169, 172, 182, 184, 187, 192, 192, 195, 198, 199, 205, 211, 218], "q = (1/2, 1/2, 0)": [61, 64, 65, 65, 66, 71, 71, 74, 78, 79, 84, 86, 89, 89, 92, 97, 103, 104, 105, 105, 111, 115, 130, 131, 145, 145, 154, 154, 154, 158, 159, 159, 165, 165, 166, 168, 169, 172, 176, 179, 189, 191, 196, 197, 199, 199, 200, 200], "q = (1/2, 1/2, 1/2)": [62, 62, 65, 65, 71, 71, 72, 72, 80, 80, 87, 87, 89, 89, 92, 92, 96, 96, 112, 112, 113, 113, 130, 130, 145, 145, 154, 154, 157, 157, 160, 160, 162, 162, 167, 167, 169, 169, 181, 181, 190, 190, 196, 196, 199, 199, 199, 199]}, "dispersion_cm-1": {"(ζ, 0, 0)": {"ζ = 0": [0, 0, 0, 25, 39, 52, 65, 68, 68, 68, 69, 71, 74, 76, 89, 100, 100, 101, 109, 109, 111, 116, 123, 124, 132, 141, 141, 145, 146, 151, 155, 156, 163, 164, 166, 174, 174, 175, 182, 183, 187, 190, 195, 198, 201, 204, 210, 215], "ζ = 1/2*": [61, 64, 65, 66, 69, 71, 71, 72, 77, 78, 84, 86, 88, 90, 92, 93, 103, 104, 104, 104, 114, 116, 130, 132, 145, 149, 152, 153, 154, 158, 158, 160, 161, 165, 166, 168, 168, 175, 176, 179, 190, 191, 196, 196, 198, 199, 199, 201], "ζ = 1": [34, 42, 50, 52, 53, 53, 56, 60, 60, 63, 63, 64, 67, 76, 84, 91, 98, 103, 107, 107, 116, 122, 123, 123, 133, 134, 139, 140, 145, 146, 148, 151, 160, 164, 164, 169, 172, 182, 184, 187, 192, 192, 195, 198, 199, 205, 211, 218]}, "(0, ζ, 0)": {"ζ = 0": [0, 0, 0, 25, 39, 52, 65, 68, 68, 69, 69, 71, 74, 76, 89, 100, 100, 101, 109, 109, 115, 116, 121, 123, 132, 134, 141, 145, 146, 151, 152, 155, 156, 163, 166, 173, 174, 175, 182, 187, 190, 190, 195, 198, 201, 204, 208, 221], "ζ = 1/2*": [22, 30, 39, 40, 45, 53, 54, 62, 62, 65, 68, 69, 72, 83, 84, 97, 99, 103, 105, 109, 117, 119, 121, 123, 132, 134, 140, 142, 145, 150, 150, 153, 157, 163, 166, 169, 172, 178, 182, 191, 191, 191, 195, 198, 200, 206, 208, 220], "ζ = 1": [34, 42, 50, 52, 53, 53, 56, 60, 60, 63, 63, 64, 67, 76, 84, 91, 98, 103, 107, 107, 116, 122, 123, 123, 133, 134, 139, 140, 145, 146, 148, 151, 160, 164, 164, 169, 172, 182, 184, 187, 192, 192, 195, 198, 199, 205, 211, 218]}, "(0, 0, ζ)": {"ζ = 0": [0, 0, 0, 27, 39, 52, 65, 68, 68, 68, 69, 71, 74, 79, 89, 100, 101, 103, 109, 111, 111, 116, 121, 123, 132, 134, 141, 141, 146, 151, 152, 156, 158, 164, 164, 174, 174, 175, 183, 187, 190, 190, 195, 198, 201, 202, 215, 216], "ζ = 1/4*": [11, 13, 22, 26, 34, 56, 61, 63, 68, 68, 69, 71, 76, 81, 93, 95, 96, 102, 109, 112, 114, 117, 121, 123, 132, 133, 141, 142, 145, 149, 153, 155, 159, 163, 165, 170, 175, 176, 183, 186, 190, 190, 197, 199, 200, 202, 215, 216], "ζ = 1/2": [19, 19, 24, 24, 45, 45, 60, 60, 68, 68, 68, 68, 82, 82, 92, 92, 99, 99, 111, 111, 117, 117, 122, 122, 133, 133, 143, 143, 145, 145, 154, 154, 162, 162, 167, 167, 176, 176, 185, 185, 190, 190, 199, 199, 200, 200, 215, 215]}}, "density_of_states": {"bin_width_cm-1": 20, "percent_of_modes": [0, 2, 5, 16, 13, 9, 6, 15, 13, 15, 5]}, "mean_frequency_cm-1": 128, "mean_frequency_by_element_cm-1": {"K": 126, "Ho": 101, "Cu": 121, "Se": 144}, "debye_temperature_of_the_mean_frequency_K": 246, "widest_gap_cm-1": 0, "zero_point_energy_meV_per_atom": 23.9, "vibrational_free_energy_meV_per_atom": {"50 K": 23, "100 K": 17, "200 K": -7, "298 K": -43, "600 K": -196, "1000 K": -460}, "vibrational_entropy_J_per_K_mol_atoms": {"50 K": 5.4, "100 K": 15.5, "200 K": 30.2, "298 K": 39.7, "600 K": 56.8, "1000 K": 69.4}, "isochoric_heat_capacity_J_per_K_mol_atoms": {"50 K": 10.1, "100 K": 18.6, "200 K": 23.0, "298 K": 24.1, "600 K": 24.7, "1000 K": 24.9}, "isochoric_specific_heat_at_298_K_J_per_g_K": 0.257, "mean_on_site_force_constant_N_per_m": {"K": 40, "Ho": 118, "Cu": 63, "Se": 108}, "rms_displacement_along_one_axis_at_298_K_Å": {"K": 0.132, "Ho": 0.09, "Cu": 0.117, "Se": 0.096}, "rms_displacement_along_one_axis_at_0_K_Å": {"K": 0.062, "Ho": 0.035, "Cu": 0.051, "Se": 0.043}, "rms_displacement_by_axis_at_298_K_Å": {"K": {"a": 0.11, "b": 0.116, "c": 0.163}, "Ho": {"a": 0.084, "b": 0.095, "c": 0.092}, "Cu": {"a": 0.12, "b": 0.12, "c": 0.112}, "Se": {"a": 0.088, "b": 0.098, "c": 0.103}}}, "ground_state": {"method": "r²SCAN+rVV10", "program": "our DFT code", "energy_above_hull_meV_per_atom": 0, "magnetic_order_without_4f_moments": "none"}, "notes_on_the_results": {"notes": ["The zone's boundary is listed only where a wave doubles the cell. The softest mode there has 47% of its kinetic energy on Ho and 42% on Se, and moves the atoms mostly along b.", "The spectrum has no gap wider than 6 cm⁻¹."]}, "run_times": {"this_property": ["Our DFT code, r²SCAN+rVV10 single point, 71 runs: from 19 s (16 atoms, 64 k-points) to 62 s (32 atoms, 32 k-points) on 16 vCPUs (AMD EPYC), summing to 46 min.", "Our DFT code, r²SCAN DFPT permittivity and Born charges with their ground state (16 atoms, 80 k-points, 384-point k-mesh for the field's response in a reduced basis): 11 min on 16 vCPUs (AMD EPYC).", "phonopy, phonon spectrum and thermal properties from given force constants (16 atoms): 4 s on 4 vCPUs (AMD EPYC).", "phonopy, phonon density of states from given force constants (16 atoms): 3 s on 4 vCPUs (AMD EPYC).", "phonopy, phonon dispersion from given force constants (16 atoms): 2 s on 4 vCPUs (AMD EPYC).", "Together these used 15 vCPU-hours."]}}